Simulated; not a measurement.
{"material": "amorphous SiO₂/largely crystalline HfO₂ with an oxide layer of 50% In and 50% Nb, at 10.9×10¹⁴ cations/cm²", "family": "thinner and thicker dipole layers between amorphous silica and largely crystalline hafnia", "design": {"dopant": "Nb", "codopant": "In", "share": 50, "cations": 12}, "added_cations_1e14_per_cm2": {"In": 5.44, "Nb": 5.44}, "method": "Learned potentials made this structure. NEP89 quenched the two films, and PET-MAD relaxed them, and then, with every mass set to 25 u, melted the middle of the stack at 5000 K, held it at 3200 K for 4.5 ps, cooled it to 1400 K in 9 ps and then to 100 K, and relaxed it. r²SCAN at 500 eV (PAW, Γ point, dipole correction) then relaxed it for up to 12 steps, towards 0.12 eV/Å. Atoms tagged 0 stayed where the potentials put them, and those tagged 2 moved as one body. The undoped stacks' and crystalline oxides' values were calculated beforehand in the DFT code, with the same PAW files. A threshold shift is the vacuum step of a blank, which is the same stack with a layer of HfO₂, less this stack's. The blank's layer has as many cations as this one. What HSE06 adds to the blank is taken from a blank with eight. No cell was tested for whether bonds still join the silica to the hafnia.", "check_against_measurements": "At this dose the method failed its check. With La, Al and Y, mean shifts from the blank were 0.37 V off, where predicting no shift gives 0.29, though the three came out in the measured order. From the stack with no layer, which wasn't the check's zero, they were 0.20 V off. The measured values were interpolated or scaled from other doses, and the other elements and quantities are unchecked at this one. No measured shift was compared for In. No measured shift was compared for Nb.", "limits": "There is no silicon channel, gate metal or fixed charge, and the layer was put at the interface by hand. The potentials have no explicit long-range electrostatics. PET-MAD's energies favour large dipoles more than r²SCAN's do, so it probably exaggerates differences between layers. The slab's free faces can set its gap. The melt's height is fixed by an assumed volume for each oxide, which the added thickness mostly repeats.", "note": "This is one small glass. Its step scatters from glass to glass by 0.6 to 1.2 V, depending on the layer, so only the mean of many is a prediction. A state's shares are as the DFT code divides it among the atoms, and another division would give other shares.", "zero_of_the_shifts": "The blank only adds HfO₂ to HfO₂, which should shift nothing, yet its vacuum step lies 0.41 ± 0.05 V from that of the stack with no layer, for an unknown cause. So the zero of these shifts is unsure by about that much, and those from the blank were mostly more negative than the measured ones. This layer's mean shift is negative from the blank and positive from the stack with no layer, so the calculation doesn't show which way it moves a threshold.", "threshold_shift_of_all_cells_V": {"mean": -0.185, "standard_error": 0.071, "cells": 127, "mean_from_the_stack_with_no_layer": 0.226}, "r2SCAN": {"vacuum_step_hafnia_less_silica_eV": -1.316, "slab_gap_eV": 3.379, "highest_filled_state_shares": {"Si": 0.0, "O": 0.95, "Hf": 0.04, "In": 0.0, "Nb": 0.0}, "lowest_empty_state_shares": {"Si": 0.0, "O": 0.36, "Hf": 0.06, "In": 0.08, "Nb": 0.5}, "threshold_shift_V": -0.298, "largest_force_left_eV_per_angstrom": 0.11, "dopants": {"In": {"effective_coordination_number": 4.99, "oxygen_bond_angstrom": 2.14, "share_of_its_oxygens_on_Si": 0.12, "share_of_its_oxygens_on_Hf": 0.69}, "Nb": {"effective_coordination_number": 4.47, "oxygen_bond_angstrom": 1.907, "share_of_its_oxygens_on_Si": 0.25, "share_of_its_oxygens_on_Hf": 0.5}}, "Si_O_Si_bridges": 43, "oxygens_on_one_Si": 10, "O_O_bonds": 0}, "structure_from_the_learned_potentials": {"cell_angstrom": [10.5, 10.5, 31.0], "elements": "Si O Si O O Si Si O Si O O O O Si O Si O O O O Si O Si O O Si Si Si O O O O Si O O Si O O O Si O O O Si O Si O O O O O O O Si Si O O O O O O O Si Si Si O Si O O Si O O Hf Hf Hf Hf Hf O O O Hf Hf O Hf Hf O O O O O O Hf O O O O O O Hf Hf O Hf O O O O O O Hf O O O Hf O Hf O Hf Hf O O O O O Hf O Hf O O O O O Hf Hf O Hf Hf O O O O O O O O O In O In O Nb O O O O In O O O Nb Nb O O O O O In O In O Nb O O O Nb O O O In Nb O", "tags": "111100101001000000000101111000010101001010100010101100110001111111110011222122222111221121121212111112121112121222121121221212121221122121112122111111111111111111111111111111111111", "positions_angstrom": [[6.993, 4.761, 9.269], [6.254, 4.828, 12.59], [0.568, 0.267, 12.197], [1.002, 7.091, 12.936], [0.617, 8.298, 5.965], [5.634, 7.336, 8.645], [5.411, 3.9, 11.581], [6.863, 6.361, 9.095], [1.705, 7.443, 11.526], [8.092, 10.269, 8.041], [0.619, 5.64, 6.1], [5.034, 7.879, 10.017], [3.835, 1.949, 5.474], [0.667, 4.243, 6.93], [4.625, 6.351, 7.819], [8.202, 0.136, 6.446], [4.425, 3.103, 7.716], [7.179, 9.641, 5.635], [0.771, 4.534, 8.529], [8.822, 2.155, 8.675], [4.677, 1.736, 8.554], [5.628, 4.241, 10.007], [8.435, 2.931, 7.308], [2.937, 9.38, 9.468], [3.873, 4.224, 12.074], [0.107, 3.231, 13.267], [4.376, 1.254, 11.438], [1.352, 7.004, 6.561], [7.817, 1.752, 6.324], [5.42, 7.312, 5.473], [9.778, 3.491, 6.608], [0.805, 8.389, 10.52], [3.579, 0.453, 6.117], [7.115, 9.741, 12.816], [2.006, 3.444, 6.498], [4.004, 8.947, 10.609], [9.753, 10.49, 5.966], [1.272, 7.04, 8.194], [3.146, 8.223, 11.815], [5.799, 8.831, 6.039], [3.335, 1.172, 12.649], [2.869, 7.014, 6.012], [0.533, 1.784, 12.744], [7.788, 0.97, 9.089], [6.238, 1.427, 8.878], [0.658, 9.84, 6.462], [8.116, 4.37, 10.358], [2.009, 0.063, 5.908], [9.995, 6.076, 10.158], [0.725, 9.852, 8.071], [7.872, 0.585, 10.623], [1.275, 9.75, 13.256], [3.978, 0.544, 7.695], [3.627, 3.347, 6.32], [9.175, 5.204, 11.244], [1.064, 0.366, 10.628], [5.976, 8.555, 7.632], [4.214, 4.76, 5.721], [7.401, 4.099, 7.831], [10.057, 4.122, 12.053], [2.438, 8.51, 15.356], [3.877, 1.797, 9.976], [7.245, 5.874, 13.374], [0.9, 5.941, 9.359], [8.132, 0.331, 12.181], [5.591, 2.296, 11.825], [1.331, 9.634, 9.587], [8.448, 6.167, 12.318], [4.566, 9.791, 5.556], [4.319, 6.324, 6.216], [0.224, 0.076, 18.172], [1.993, 6.125, 10.566], [6.899, 4.43, 23.995], [9.486, 2.677, 25.094], [4.236, 9.679, 25.086], [2.571, 7.467, 19.809], [9.488, 9.676, 25.091], [8.339, 0.93, 25.519], [5.49, 6.178, 23.511], [2.768, 6.179, 23.706], [1.652, 4.43, 23.998], [1.83, 9.887, 17.046], [6.811, 2.738, 15.61], [4.338, 4.654, 19.152], [9.485, 6.175, 25.093], [5.53, 4.432, 25.47], [6.881, 8.092, 21.839], [4.061, 6.336, 20.747], [0.279, 7.932, 25.46], [1.505, 7.783, 21.821], [5.486, 6.628, 16.649], [1.652, 7.93, 23.99], [6.841, 9.135, 16.887], [8.338, 4.43, 25.522], [6.564, 3.003, 19.511], [0.279, 4.425, 25.468], [0.746, 6.725, 19.482], [2.294, 9.61, 20.233], [5.844, 10.28, 18.575], [8.997, 9.915, 17.164], [1.642, 1.038, 21.89], [6.901, 7.925, 23.992], [4.732, 3.805, 17.376], [2.765, 2.682, 23.71], [9.054, 8.028, 14.486], [1.437, 3.988, 13.825], [2.788, 8.392, 17.978], [0.241, 2.672, 23.512], [6.852, 7.336, 17.929], [8.02, 6.176, 23.7], [9.847, 4.197, 18.428], [5.486, 2.688, 23.51], [6.902, 0.93, 23.992], [2.765, 9.68, 23.698], [8.019, 4.403, 19.425], [5.528, 0.931, 25.459], [5.78, 2.483, 21.219], [0.638, 9.67, 21.439], [8.339, 7.922, 25.519], [0.919, 4.363, 21.78], [8.015, 2.681, 23.705], [3.089, 7.933, 25.517], [9.053, 3.191, 20.803], [4.236, 2.681, 25.096], [2.7, 0.679, 15.708], [1.65, 0.929, 23.992], [9.639, 0.592, 21.364], [3.089, 0.928, 25.517], [6.932, 0.957, 21.884], [0.238, 9.681, 23.506], [5.53, 7.93, 25.463], [8.019, 9.865, 21.161], [2.904, 1.111, 20.144], [3.088, 4.433, 25.527], [4.237, 6.18, 25.096], [6.027, 6.357, 21.323], [5.488, 9.675, 23.503], [7.666, 5.216, 14.752], [9.524, 8.519, 21.11], [6.106, 5.654, 19.367], [0.245, 6.175, 23.513], [5.159, 1.031, 17.197], [0.279, 0.925, 25.466], [8.012, 9.677, 23.71], [4.849, 10.198, 11.181], [0.259, 2.371, 17.891], [0.59, 6.628, 15.942], [6.351, 4.694, 16.212], [5.665, 8.379, 19.18], [8.282, 1.912, 15.055], [9.578, 10.156, 12.24], [5.135, 9.548, 14.638], [4.077, 2.839, 14.9], [9.113, 1.579, 16.843], [3.368, 6.935, 16.444], [0.107, 9.444, 15.973], [3.066, 5.9, 18.348], [3.895, 3.079, 20.436], [0.339, 7.946, 14.602], [3.261, 4.132, 13.854], [6.486, 7.276, 13.769], [8.361, 5.957, 20.613], [9.705, 3.119, 14.604], [8.119, 10.447, 15.242], [4.907, 0.693, 20.178], [10.267, 6.413, 21.372], [7.836, 5.475, 17.609], [10.092, 6.178, 17.714], [1.144, 2.307, 19.821], [3.669, 2.119, 16.679], [8.049, 1.634, 13.135], [7.756, 10.325, 19.181], [2.842, 0.842, 18.208], [0.156, 2.672, 21.416], [3.599, 5.63, 14.794], [2.07, 3.025, 17.098], [8.894, 7.936, 17.835], [3.211, 10.048, 13.97], [6.838, 8.991, 14.504], [6.439, 4.407, 21.83]]}, "structure_after_r2SCAN": {"cell_angstrom": [10.5, 10.5, 31.0], "elements": "Si O Si O O Si Si O Si O O O O Si O Si O O O O Si O Si O O Si Si Si O O O O Si O O Si O O O Si O O O Si O Si O O O O O O O Si Si O O O O O O O Si Si Si O Si O O Si O O Hf Hf Hf Hf Hf O O O Hf Hf O Hf Hf O O O O O O Hf O O O O O O Hf Hf O Hf O O O O O O Hf O O O Hf O Hf O Hf Hf O O O O O Hf O Hf O O O O O Hf Hf O Hf Hf O O O O O O O O O In O In O Nb O O O O In O O O Nb Nb O O O O O In O In O Nb O O O Nb O O O In Nb O", "tags": "111100101001000000000101111000010101001010100010101100110001111111110011222122222111221121121212111112121112121222121121221212121221122121112122111111111111111111111111111111111111", "positions_angstrom": [[6.995, 4.764, 9.252], [6.171, 4.918, 12.499], [0.574, 0.336, 12.147], [0.984, 7.128, 12.877], [0.617, 8.298, 5.965], [5.634, 7.336, 8.645], [5.38, 3.933, 11.505], [6.863, 6.361, 9.095], [1.708, 7.474, 11.486], [8.092, 10.269, 8.041], [0.619, 5.64, 6.1], [5.042, 7.894, 10.014], [3.835, 1.949, 5.474], [0.667, 4.243, 6.93], [4.625, 6.351, 7.819], [8.202, 0.136, 6.446], [4.425, 3.103, 7.716], [7.179, 9.641, 5.635], [0.771, 4.534, 8.529], [8.822, 2.155, 8.675], [4.677, 1.736, 8.554], [5.62, 4.231, 9.935], [8.435, 2.931, 7.308], [2.948, 9.401, 9.461], [3.825, 4.245, 11.922], [0.133, 3.302, 13.223], [4.38, 1.288, 11.409], [1.352, 7.004, 6.561], [7.817, 1.752, 6.324], [5.42, 7.312, 5.473], [9.778, 3.491, 6.608], [0.811, 8.425, 10.497], [3.579, 0.453, 6.117], [7.138, 9.789, 12.811], [2.006, 3.444, 6.498], [4.018, 8.97, 10.596], [9.753, 10.49, 5.966], [1.272, 7.04, 8.194], [3.152, 8.242, 11.794], [5.799, 8.831, 6.039], [3.311, 1.227, 12.586], [2.869, 7.014, 6.012], [0.537, 1.863, 12.66], [7.788, 0.97, 9.089], [6.238, 1.427, 8.878], [0.658, 9.84, 6.462], [8.116, 4.372, 10.337], [2.009, 0.063, 5.908], [9.985, 6.11, 10.11], [0.725, 9.852, 8.071], [7.861, 0.585, 10.615], [1.287, 9.804, 13.182], [3.978, 0.544, 7.695], [3.627, 3.347, 6.32], [9.155, 5.256, 11.196], [1.062, 0.412, 10.579], [5.976, 8.555, 7.632], [4.214, 4.76, 5.721], [7.401, 4.099, 7.831], [10.034, 4.213, 12.05], [2.484, 8.582, 15.231], [3.865, 1.814, 9.956], [7.213, 5.934, 13.264], [0.9, 5.942, 9.344], [8.14, 0.376, 12.172], [5.589, 2.338, 11.79], [1.343, 9.665, 9.571], [8.379, 6.261, 12.185], [4.566, 9.791, 5.556], [4.319, 6.324, 6.216], [0.323, 0.127, 18.073], [1.987, 6.142, 10.552], [7.046, 4.545, 23.758], [9.633, 2.792, 24.857], [4.383, 9.794, 24.85], [2.699, 7.573, 19.627], [9.636, 9.792, 24.854], [8.486, 1.046, 25.282], [5.637, 6.293, 23.274], [2.915, 6.294, 23.469], [1.799, 4.545, 23.761], [1.927, 9.984, 16.912], [6.853, 2.772, 15.593], [4.401, 4.763, 18.987], [9.632, 6.291, 24.856], [5.677, 4.548, 25.233], [7.025, 8.198, 21.619], [4.18, 6.408, 20.538], [0.427, 8.047, 25.223], [1.652, 7.9, 21.593], [5.544, 6.672, 16.514], [1.8, 8.046, 23.753], [6.885, 9.139, 16.712], [8.485, 4.545, 25.285], [6.719, 3.034, 19.3], [0.426, 4.54, 25.231], [0.861, 6.854, 19.277], [2.439, 9.722, 20.02], [5.903, 10.304, 18.407], [9.094, 9.98, 17.042], [1.778, 1.151, 21.666], [7.048, 8.04, 23.755], [4.793, 3.855, 17.24], [2.912, 2.797, 23.473], [9.079, 8.078, 14.491], [1.474, 4.058, 13.742], [2.974, 8.513, 17.81], [0.388, 2.787, 23.275], [6.941, 7.353, 17.775], [8.167, 6.291, 23.463], [9.951, 4.272, 18.273], [5.634, 2.803, 23.274], [7.05, 1.045, 23.755], [2.912, 9.796, 23.462], [8.128, 4.465, 19.246], [5.676, 1.046, 25.222], [5.914, 2.569, 20.996], [0.767, 9.789, 21.189], [8.486, 8.038, 25.282], [1.047, 4.492, 21.545], [8.162, 2.797, 23.468], [3.236, 8.049, 25.28], [9.158, 3.307, 20.655], [4.383, 2.796, 24.859], [2.749, 0.762, 15.543], [1.797, 1.045, 23.755], [9.771, 0.704, 21.126], [3.236, 1.043, 25.281], [7.07, 1.055, 21.659], [0.385, 9.796, 23.269], [5.677, 8.045, 25.226], [8.15, 9.962, 20.957], [3.032, 1.229, 19.952], [3.236, 4.548, 25.29], [4.385, 6.296, 24.859], [6.163, 6.468, 21.094], [5.635, 9.791, 23.266], [7.707, 5.194, 14.573], [9.661, 8.619, 20.907], [6.206, 5.69, 19.158], [0.392, 6.29, 23.276], [5.206, 1.024, 17.003], [0.426, 1.04, 25.229], [8.159, 9.792, 23.473], [4.851, 10.224, 11.179], [0.37, 2.466, 17.691], [0.722, 6.718, 15.841], [6.393, 4.747, 16.056], [5.777, 8.404, 19.053], [8.324, 1.973, 14.993], [9.592, 10.219, 12.223], [5.146, 9.604, 14.57], [4.186, 2.938, 14.723], [9.193, 1.634, 16.761], [3.42, 7.009, 16.278], [0.196, 9.558, 15.847], [3.12, 5.985, 18.163], [4.022, 3.165, 20.243], [0.374, 8.034, 14.52], [3.296, 4.219, 13.725], [6.49, 7.32, 13.736], [8.461, 6.083, 20.364], [9.779, 3.154, 14.584], [8.158, 10.524, 15.176], [5.024, 0.771, 19.994], [10.375, 6.526, 21.146], [7.934, 5.519, 17.41], [10.174, 6.248, 17.563], [1.28, 2.442, 19.61], [3.77, 2.187, 16.491], [8.064, 1.711, 13.079], [7.824, 10.39, 18.979], [2.931, 0.962, 18.032], [0.287, 2.793, 21.195], [3.661, 5.736, 14.618], [2.168, 3.101, 16.871], [8.966, 7.997, 17.704], [3.246, 10.073, 13.848], [6.839, 9.029, 14.498], [6.581, 4.51, 21.586]]}, "run_times": ["melt and quench of 2 cells with the learned potential PET-MAD, 64 runs (180 atoms): 2,372 to 5,645 s each on 4 vCPUs (AMD EPYC, Intel Xeon).", "r²SCAN relaxation, 128 runs (180 atoms): 135 to 1,018 s each on 16 vCPUs (AMD EPYC, Intel Xeon).", "HSE06 single point, 4 runs (180 atoms): 771 to 895 s each on 16 vCPUs (AMD EPYC)."]}